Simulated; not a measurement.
{"formula": "RbIn4Br5", "space_group": "I4/m", "property": "relaxed structure and formation energy", "method": {"name": "r²SCAN+rVV10", "program": "dft"}, "notes": ["A learned potential took the relaxation's first steps, and DFT finished it. No distortion of lower symmetry was looked for, except any that an order of spins or orbitals brings, so the crystal may be unstable against one.", "The hull is built from a list of measured and predicted phases of these elements, in the same method. Most of those were relaxed by a learned potential and then loosely by DFT, which in a few left the potential's cell as it was.", "A label such as Br1 counts that element's sites, in the structure's order.", "The formation energy is relative to bcc Rb, fcc In and solid Br₂.", "Our list of phases has no other structure of this formula, so none was compared.", "The gap of a halide in r²SCAN+rVV10 is typically 25 to 35% too narrow, by our tests."], "structure": {"cell": {"a": 10.455, "c": 6.608}, "sites": [["Rb", "2a", 0, 0, 0], ["In", "8h", 0.2005, 0.3979, 0], ["Br", "2b", 0, 0, 0.5], ["Br", "8h", 0.0965, 0.6901, 0]], "relaxed_in": "r²SCAN+rVV10", "before_relaxation": {"source": "a calculated one from the Alexandria database", "space_group": "I4/m", "cell": {"a": 10.67, "c": 6.746}, "sites": [["Rb", "2a", 0, 0, 0], ["In", "8h", 0.1996, 0.3991, 0], ["Br", "2b", 0, 0, 0.5], ["Br", "8h", 0.0998, 0.6914, 0]]}}, "values": {"formation_energy_eV_per_atom": -0.926, "energy_above_hull_meV_per_atom": 70, "cohesive_energy_eV_per_atom": 2.81, "band_gap_eV": 1.83, "gap_is_direct": true, "least_direct_gap_eV": 1.83, "density_g_per_cm3": 4.34, "volume_Å3_per_atom": 36.12, "magnetic_order": "none", "dimensions_of_bonding": 3, "is_polar": false, "nearest_neighbours_Å": {"In–Br": 3.24, "Rb–Br": 3.3}, "neighbours": {"Rb": "6 Br (2 at 3.30 and 4 at 3.39 Å) [RbBr₆ octahedron]", "In": "6 Br (2 at 3.24, 3 at 3.31 and 1 at 3.35 Å) [InBr₆ octahedron, angles 87 to 93°]", "Br1": "2 Rb at 3.30 Å and 4 In at 3.31 Å", "Br2": "5 In (2 at 3.24, 2 at 3.31 and 1 at 3.35 Å) and 1 Rb at 3.39 Å"}, "lowest_mixture_of_other_formulas": [{"formula": "RbInBr3", "space_group": "P-3", "share_of_atoms": 0.5, "formation_energy_eV_per_atom": -1.4, "structure_is_by_analogy": true}, {"formula": "InBr", "space_group": "Cmcm", "share_of_atoms": 0.4, "formation_energy_eV_per_atom": -0.741, "structure_is_from": "the Materials Project"}, {"formula": "In", "share_of_atoms": 0.1}], "energy_above_that_mixture_meV_per_atom": 70}, "notes_on_the_results": {"notes": ["Through its 6 Br, In shares edges with 9 In, and corners with 5 In (In–Br–In 176 to 180°). That count leaves out Rb.", "The relaxed crystal is itself among the listed phases, one from Alexandria.", "No moments survive from a start with parallel spins.", "The band gap is direct, at the zone-boundary point k = (0.5, 0, 0.5). Here k is in the reciprocal axes of the conventional cell."], "on_the_method": {"known_error": "On compounds with a large volume per atom in our tests, it missed measured formation enthalpies by 0.06 eV per atom and volumes by 1.7% on average. Its competing phases and elements may have used any of our builds. Put on one zero, their energies agreed within 0.13 meV per atom in nine of ten, but about one magnetic run in fifty ended in another state."}}, "run_times": {"relaxation_and_ground_state": ["The learned potential PET-MAD, first guess at the structure, which DFT may not use (10 atoms): 8 s on 4 vCPUs (AMD EPYC).", "r²SCAN+rVV10 single point (10 atoms, 32 k-points, spin-polarised): 7 s on 4 vCPUs (AMD EPYC).", "r²SCAN+rVV10 relaxation (10 atoms, 32 k-points, 6 steps): 10 s on 4 vCPUs (AMD EPYC).", "r²SCAN+rVV10 relaxation (10 atoms, 108 k-points, 3 steps): 8 s on 16 vCPUs (Intel Xeon).", "r²SCAN+rVV10 single point with band energies (10 atoms, 32 k-points, bands at 38 k-points): 8 s on 16 vCPUs (Intel Xeon).", "r²SCAN+rVV10 single point with band energies (10 atoms, 32 k-points, bands at 24 k-points): 7 s on 4 vCPUs (AMD EPYC).", "Together these used 6.4 vCPU-minutes."]}}